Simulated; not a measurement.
{"formula": "K2RuONI5", "space_group": "Pnma", "property": "electric field gradients and quadrupole couplings", "method": {"name": "r²SCAN+rVV10", "program": "dft", "known_error": "In our tests on 74 crystals, 83 quadrupole couplings of various elements lay typically 10% from the measured ones, and within 25% four times in five, though small ones can be far off."}, "notes": ["The gradients are for atoms at rest. Vzz is the tensor's principal value of largest size. A coupling is the size of eQVzz/h, for the isotope's tabulated quadrupole moment Q (Stone, IAEA, INDC(NDS)-0833, 2021). A site's number counts its element's sites in the structure's order.", "Spin–orbit coupling is left out, which can move the gradients at and beside I. In our tests it moved some heavy elements' by next to nothing, and Bi's in Bi₂Se₃ by over half.", "The remaining notes are on the crystal's structure and ground state.", "The gap of a halide in r²SCAN+rVV10 is typically 25 to 35% too narrow, by our tests.", "With spin–orbit coupling a gap in r²SCAN+rVV10 is usually too narrow, so it needn't be nearer the real one than the gap without."], "caution": "The crystal's structure or ground state is in some doubt; see the notes after the results.", "structure": {"cell": {"a": 14.663, "b": 11.529, "c": 7.714}, "sites": [["K", "8d", 0.1415, 0.0006, 0.1537], ["Ru", "4c", 0.1081, 0.25, 0.6816], ["O", "4c", 0.4673, 0.25, 0.0757], ["N", "4c", 0.0195, 0.25, 0.535], ["I", "4c", 0.0017, 0.25, 0.9735], ["I", "4c", 0.2218, 0.25, 0.4001], ["I", "4c", 0.261, 0.25, 0.8877], ["I", "8d", 0.1104, 0.0129, 0.6879]], "relaxed_in": "r²SCAN+rVV10", "starting_structure": "a calculated one from the Materials Project"}, "values": {"sites": {"K": {"Vzz_1e21_V_per_m2": 0.57, "asymmetry": 0.74, "isotope": "39K", "quadrupole_coupling_size_MHz": 0.829, "highest_NQR_line_MHz": 0.451}, "Ru": {"Vzz_1e21_V_per_m2": 3.83, "asymmetry": 0.06, "isotope": "101Ru", "quadrupole_coupling_size_MHz": 42.6, "highest_NQR_line_MHz": 12.8}, "O": {"Vzz_1e21_V_per_m2": 8.43, "asymmetry": 0.08, "isotope": "17O", "quadrupole_coupling_size_MHz": 5.22, "highest_NQR_line_MHz": 1.56}, "N": {"Vzz_1e21_V_per_m2": -2.84, "asymmetry": 0.1, "isotope": "14N", "quadrupole_coupling_size_MHz": 1.41, "highest_NQR_line_MHz": 1.09}, "I1": {"Vzz_1e21_V_per_m2": 57.9, "asymmetry": 0.07, "Vzz_axis": "towards a neighbouring Ru", "isotope": "127I", "quadrupole_coupling_size_MHz": 964, "highest_NQR_line_MHz": 289}, "I2": {"Vzz_1e21_V_per_m2": 63.2, "asymmetry": 0.06, "Vzz_axis": "towards a neighbouring Ru", "isotope": "127I", "quadrupole_coupling_size_MHz": 1051, "highest_NQR_line_MHz": 315}, "I3": {"Vzz_1e21_V_per_m2": 43.9, "asymmetry": 0.07, "Vzz_axis": "towards a neighbouring Ru", "isotope": "127I", "quadrupole_coupling_size_MHz": 731, "highest_NQR_line_MHz": 219}, "I4": {"Vzz_1e21_V_per_m2": 59.9, "asymmetry": 0.06, "Vzz_axis": "along b (towards a neighbouring Ru)", "isotope": "127I", "quadrupole_coupling_size_MHz": 997, "highest_NQR_line_MHz": 299}}}, "ground_state": {"method": "r²SCAN+rVV10", "program": "dft", "energy_above_hull_meV_per_atom": 59, "magnetic_order": "none"}, "notes_on_the_results": {"notes": ["By Löwdin's projections, I1's p orbital along the axis of Vzz holds 1.53 electrons, and the two across it 1.94 each on average; I2's p orbital along the axis of Vzz holds 1.50 electrons, and the two across it 1.94 each on average; I4's p orbital along the axis of Vzz holds 1.52 electrons, and the two across it 1.94 each on average. These counts move charge from anions to cations, so they compare only between sites with like neighbours, and to about 0.03 electron. In our tests such counts followed large changes of a gradient, but not always those of about 10%.", "The remaining notes are on the crystal's structure and ground state.", "The ground state's band edges weren't searched for again with spin–orbit coupling, so its gap with that may be too wide."]}, "run_times": {"this_property": ["r²SCAN+rVV10 single point with electric field gradients (40 atoms, 36 k-points): 68 s on 16 vCPUs (Intel Xeon).", "r²SCAN+rVV10 single point (40 atoms, 36 k-points): 44 s on 16 vCPUs (AMD EPYC).", "Together these used 30 vCPU-minutes."]}}